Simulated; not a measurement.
{"formula": "RbLu(SeO3)2", "space_group": "P6_3mc", "property": "spin–orbit splittings at the band edges", "method": {"name": "r²SCAN with spin–orbit coupling", "program": "dft", "known_error": "In our tests on 11 semiconductors with no atom heavier than tellurium, r²SCAN's split-off energies were typically 5% under the measured ones (in Carrier and Wei, arXiv:cond-mat/0403409), while its gaps are usually too narrow, and its spin splittings have had only one test against measurement (Sakano et al., arXiv:1205.3005)."}, "notes": ["The bands, and so the gap, were made self-consistent with spin–orbit coupling, with no atom moved.", "r²SCAN puts lutetium's filled 4f level too high, so it may form the valence top here or mix into it, where a real crystal's doesn't.", "Coordinates of k are in the reciprocal axes of the conventional cell.", "The remaining notes are on the crystal's structure and ground state.", "The gap in r²SCAN is typically 20 to 30% too narrow, by our tests."], "values": {"r²SCAN_gap_without_the_coupling_eV": 5.19, "r²SCAN_gap_with_the_coupling_eV": 5.12, "valence_top_at": "near k = (0.08, 0, 0)", "conduction_bottom_at": "near k = (0.33, 0, 0)", "valence_spin_splitting_meV": 0, "conduction_spin_splitting_meV": 37}, "structure": {"cell": {"a": 5.765, "c": 12.327}, "sites": [["Rb", "2b", "1/3", "2/3", 0], ["Lu", "2b", "1/3", "2/3", 0.3094], ["Se", "2a", 0, 0, 0.3512], ["Se", "2b", "1/3", "2/3", 0.65], ["O", "6c", 0.1523, 0.8477, 0.4142], ["O", "6c", 0.4862, 0.5138, 0.7096]], "relaxed_in": "r²SCAN", "starting_structure": "a guess, made by putting other elements into another crystal's structure, and relaxing or resizing it with learned potentials"}, "ground_state": {"method": "r²SCAN", "program": "dft", "energy_above_hull_meV_per_atom": 0, "magnetic_order": "none"}, "notes_on_the_results": {"notes": ["Without the coupling, neither edge is a threefold level that lies clear of the other bands, so no split-off energy is given.", "Spins at the valence edge: the band's two branches lie within 1 meV of each other. The edge lies 0.105 Å⁻¹ from Γ, where time reversal makes them meet, and 3.1 meV higher than the band there. That is more than the splitting, so the edge has been moved by something else, and no linear coefficient describes it.", "Spins at the conduction edge: the band's two branches lie 37 meV apart. The edge is a valley away from the k-points at which time reversal makes them meet, so it has no linear coefficient. Of such points the band comes nearest to the edge at M, 38 meV higher, near which its branches part by 2αk, with α of 0.14 eV Å along [2 1 0] and next to nothing across it."]}, "run_times": {"this_property": ["r²SCAN+SOC single point with band energies (20 atoms, 32 k-points, with a search for the band edges over many further k-points): 92 s on 16 vCPUs (Intel Xeon)."]}}